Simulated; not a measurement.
{"formula": "LaOS", "space_group": "Cmce", "property": "point defect", "of": {"defect": "C on O's site"}, "method": {"name": "r²SCAN supercell at one k-point, searched from several starting structures in PBEsol, corrected for its size, and set against HSE06's band edges", "program": "VASP 6.6.1, with our DFT code for the band edges and the permittivity, and pydefect 0.10.1 for the correction", "known_error": "Twenty-four acceptors' levels were 0.26 eV from measured ones on average, and mostly too deep; formation energies were 0.5 eV off for Schottky and Frenkel pairs, nearly all in halides, and a like calculation of neutral oxygen vacancies was 0.8 eV off."}, "notes": ["Charges from 0 to −2 were calculated, in a supercell of 72 atoms whose images lie 11.9 Å apart. There, at one mean-value k-point, away from Γ, VASP relaxed seven defect structures with PBEsol, and then, with r²SCAN, the best at each charge that the defect held. A relaxation stops, often at its first step in the second functional, once it is predicted to gain under 4 meV more in the first or 8 meV in the second, and that gain is counted. One that runs out of steps may have up to 50 meV left. The size correction (after Kumagai and Oba) uses a static permittivity of 12.6 to 16.8 by axis.", "O₂ is taken as no richer than at 1000 K and 1 bar, and all else is at 0 K.", "Each charge's spin was chosen in PBEsol, at a k-point that splits degenerate levels, so a higher one may be the true one. Only the nearest neighbours are listed, so longer bonds may be left out. HSE06 often makes so wide a gap too narrow, by a few tenths of an eV or, in the widest, by over 2 eV, so levels may lie further from one edge or both than is given, and one just inside the true gap may be missed. The edges' error also passes into the formation energies of charged states, and of those with a shallow or localised carrier.", "The remaining notes are on the crystal's structure and ground state.", "The gap in r²SCAN is typically 20 to 30% too narrow, by our tests."], "caution": "Some of these results are doubtful; see the notes after them.", "structure": {"cell": {"a": 13.271, "b": 5.95, "c": 5.945}, "sites": [["La", "8d", 0.1612, 0, 0], ["O", "8e", 0.25, 0.2442, 0.25], ["S", "8f", 0, 0.1247, 0.625]], "relaxed_in": "r²SCAN", "starting_structure": "a measured one from the Crystallography Open Database"}, "values": {"host_band_gap_eV": 2.5, "stable_charges": [0, -1, -2], "further_charges_may_be_stable": true, "transition_levels": [{"charges": "0/-1", "above_valence_band_eV": 0.79, "below_conduction_band_eV": 1.71}, {"charges": "-1/-2", "above_valence_band_eV": 1.4, "below_conduction_band_eV": 1.1}], "formation_energy_with_fermi_level_at_valence_band_top_eV": {"0": 6.89, "-1": 7.68, "-2": 9.08}, "formation_energy_with_fermi_level_in_mid_gap_eV": 6.43, "growth_for_these_energies": {"favours_the_defect": "most", "chemical_potentials_from_elements_at_0_K_eV": {"C": -0.23, "O": -2.35}, "in_equilibrium_with": ["solid LaS₂ from the Materials Project", "solid La₂O₂S from the Materials Project", "solid La₂(CO₃)₃ from our own calculations"]}, "unpaired_electrons": {"0": 2, "-1": 1, "-2": 0}, "capture_of_a_carrier": {"charge_before": -2, "captures": "hole", "zero_phonon_line_eV": 1.4, "relaxation_energy_eV": 0.56, "mean_phonon_energy_meV": 40, "huang_rhys_factor": 13.9, "classical_barrier_to_nonradiative_capture_eV": 0.32, "emission_peak_if_radiative_eV": 0.84, "emission_width_at_300_K_eV": 0.44}}, "ground_state": {"method": "r²SCAN", "program": "our DFT code", "energy_above_hull_meV_per_atom": 0, "magnetic_order": "none"}, "notes_on_the_results": {"notes": ["Aligned by the mean electrostatic potential, HSE06's valence-band top lies 0.35 eV below r²SCAN's, and its conduction-band bottom 0.30 eV above r²SCAN's, whose gap is 1.85 eV with the supercell's settings. Unless it is said below, a deep level stays put while those edges move, so its depth changes by that edge's shift.", "At a charge of −2, it has 4 La at 2.35 Å, where O had 4 La at 2.39 to 2.43 Å. At a charge of −1, with one unpaired electron and 58% of the atoms' spin on one C, it has 4 La at 2.31 to 2.48 Å, where O had 4 La at 2.39 to 2.43 Å. At a charge of 0, with two unpaired electrons and 63% of the atoms' spin on one C, it has 4 La at 2.46 to 2.57 Å and 2 O at 2.97 Å, where O had 4 La at 2.39 to 2.43 Å and 2 O at 2.98 Å.", "At a charge of −2 the defect can capture a hole from the valence-band top, which frees 1.40 eV. The atoms then move, by 2.2 amu^½ Å in mass-weighted distance, and give 0.56 eV to phonons, so the emission peaks at 0.84 eV. Of that relaxation, 0.22 eV is the correction for the cell's size, mostly for the ions' polarisation beyond it. The motion and its forces are only those within the cell. By the forces that set off that motion, the phonons' mean energy is 40 meV, and so the Huang–Rhys factor is 14. That makes the band 0.35 eV wide at half its height in the cold, and 0.44 eV at 300 K. The two states' parabolas cross 0.32 eV up, which is the classical barrier to capture without light. Any error in HSE06's gap passes into these energies. Stiff modes rule the phonons' mean energy, so the Huang–Rhys factor is a lower bound. In our tests in GaN, this method's emission peaks were 0.15 to 0.9 eV too low.", "Much of the conduction-band bottom lies on La, whose 4f levels r²SCAN misplaces, so the defect's levels are less sure than usual. No run was made at a positive charge, since the search stops where PBEsol shows no level of the defect's own for more holes, so such a state isn't ruled out."]}, "run_times": {"this_property": ["Our DFT code, r²SCAN single point (12 atoms, 36 k-points): 7 s on 4 vCPUs (AMD EPYC).", "Our DFT code, HSE06 single point with band energies (12 atoms, 36 k-points, bands at 2 k-points): 71 s on 16 vCPUs (AMD EPYC).", "Our DFT code, r²SCAN single point with band energies (12 atoms, 90 k-points, bands at 4 k-points): 12 s on 4 vCPUs (AMD EPYC).", "Our DFT code, r²SCAN DFPT Γ-point phonons, permittivity and Born charges with their ground state (12 atoms, 64 k-points, further k-points of its own for the field's response): 41 s on 16 vCPUs (AMD EPYC).", "pydefect, finite-size charge corrections, 20 runs: 1 to 4 s each on 4 vCPUs, summing to 47 s.", "Its runs, timed or not, include those on the perfect crystal, and any on an element, but not those behind its hull of competing phases."]}}